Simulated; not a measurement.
{"formula": "Sc3FeGa3Sn2", "space_group": "P-62m", "property": "Mössbauer parameters", "of": {"nucleus": "119Sn"}, "method": {"name": "r²SCAN", "program": "dft", "known_error": "In our tests its isomer shifts missed 27 measured ones by 0.12 mm/s on average, and its splittings were typically a quarter off, and too large for tin(II)."}, "notes": ["The parameters are for atoms at rest. Velocities are for the γ ray of 23.87 keV. The splitting has the sign of eQVzz, for the excited level's tabulated quadrupole moment Q of −132 mb (Stone, IAEA, INDC(NDS)-0833, 2021).", "The hyperfine field rests on the calculated magnetic order, leaves out its orbital and dipolar parts, and isn't given as a value. At Sb in Pd₂MnSb it was 15% too large (Phys. Rev. C 13, OSTI 7362589).", "The isomer shift is against CaSnO₃ or SnO₂, from the density at the nucleus by a straight line that is fitted to the measured shifts of 27 sites. How well it ranks similar crystals hasn't been tested.", "Spin–orbit coupling is left out, which can move the gradients at and beside Sn. In our tests it moved some heavy elements' by next to nothing, and Bi's in Bi₂Se₃ by over half.", "The gradients are those of the magnetic state, whose order, uneven filling of the orbitals or slight distortion can give a site a gradient or an asymmetry that the structure's symmetry forbids.", "The remaining notes are on the crystal's structure and ground state.", "r²SCAN puts the magnetic metals Cr, Fe and Co too low in energy beside many of their compounds, so one that has been made can seem unstable, most of all where that element is among its competing phases.", "r²SCAN can give a metal moments that are too large, or that the real one lacks, and can choose the wrong order."], "structure": {"cell": {"a": 7.015, "c": 4.066}, "sites": [["Sc", "3f", 0.3706, 0, 0], ["Fe", "1a", 0, 0, 0], ["Ga", "3g", 0.7789, 0, 0.5], ["Sn", "2d", "1/3", "2/3", 0.5]], "relaxed_in": "r²SCAN", "starting_structure": "a calculated one from the Alexandria database"}, "values": {"sites": {"Sn": {"isomer_shift_mm_per_s": 1.8, "quadrupole_splitting_mm_per_s": 0.94, "Vzz_1e21_V_per_m2": -11.4, "asymmetry": 0, "Vzz_axis": "along c", "contact_hyperfine_field_T": null}}}, "ground_state": {"method": "r²SCAN", "program": "dft", "energy_above_hull_meV_per_atom": 82, "magnetic_order": "antiferromagnetic"}, "notes_on_the_results": {"notes": ["At Sn the calculation gives a contact hyperfine field of zero.", "By Löwdin's projections, Sn's valence shell holds 1.30 s and 3.18 p electrons, of which the p orbital along the axis of Vzz holds 1.20 electrons, and the two across it 0.99 each on average. These counts move charge from anions to cations, so they compare only between sites with like neighbours, and to about 0.03 electron. In our tests such counts followed large changes of a gradient, but not always those of about 10%. In a few test crystals an s electron was worth about +3.6 mm/s of shift, and a p electron −0.4."]}, "run_times": {"this_property": ["r²SCAN single point with electric field gradients, 2 runs (18 atoms, spin-polarised): 48 s (294 k-points) and 82 s (648 k-points) on 16 vCPUs (AMD EPYC).", "r²SCAN single point (18 atoms, 294 k-points, spin-polarised): 74 s on 16 vCPUs (AMD EPYC).", "Together these used 54 vCPU-minutes."]}}